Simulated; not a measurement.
{"formula": "SrFe2OSe2", "space_group": "Pmmn", "property": "band gap", "method": {"name": "HSE06, without phonons or spin–orbit coupling", "program": "dft", "known_error": "In our tests on 44 magnetic insulators of 3d metals, HSE06 missed the measured gap, mostly an edge of absorption, by 0.7 eV on average, and was usually too wide."}, "notes": ["Whether the gap is direct is judged in the zone of the magnetic cell, which is twice as large as the crystal's primitive cell and folds its bands.", "HSE06 can hold up moments and open a false gap in a compound that is really a metal, as many with one d electron or a mixed valence are.", "Excitations within a partly filled d shell can absorb light far below this gap.", "The remaining notes are on the crystal's structure and ground state.", "r²SCAN can choose the wrong magnetic order, or give one to a crystal that really has none.", "r²SCAN puts the magnetic metals Cr, Fe and Co too low in energy beside many of their compounds, so this crystal's energy above the hull may be too high."], "caution": "The crystal's structure or ground state is in some doubt; see the notes after the results.", "values": {"band_gap_eV": 2.52, "gap_type": "indirect", "least_direct_gap_eV": 2.58}, "structure": {"origin_choice": 2, "cell": {"a": 3.978, "b": 9.509, "c": 6.577}, "sites": [["Sr", "2a", 0.25, 0.25, 0.0214], ["Fe", "4e", 0.25, 0.5757, 0.6118], ["O", "2b", 0.25, 0.75, 0.7452], ["Se", "4e", 0.25, 0.5512, 0.2454]], "relaxed_in": "r²SCAN", "starting_structure": "a calculated one from the Materials Project"}, "ground_state": {"method": "r²SCAN", "program": "dft", "energy_above_hull_meV_per_atom": 29, "band_gap_eV": 0.6, "magnetic_order": "antiferromagnetic"}, "notes_on_the_results": {"notes": ["The remaining notes are on the crystal's structure and ground state.", "In its magnetic order, a distortion strains the crystal by up to 1.5% and shifts atoms by up to 0.08 Å, which is averaged out in the structure that is given."]}, "run_times": {"this_property": ["HSE06 single point with band energies (24 atoms, 16 k-points, bands at 3 k-points, spin-polarised): 6.5 min on 32 vCPUs (AMD EPYC)."]}}